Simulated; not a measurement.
{"formula": "FrCuCl6", "space_group": "P-1", "property": "orbital make-up of the electronic states", "method": {"name": "r²SCAN+rVV10, with Löwdin's projections of the states", "program": "our DFT code", "known_error": "In our tests on 61 crystals, our DFT code and VASP agreed within 0.05 eV on a centre and 1 point on a share nine times in ten, but another choice of orbitals often changes a share by 10 to 60% of itself, and typically moves a centre by 0.1 eV, or by 0.3 for an early metal's d and 0.7 for a metal's p."}, "notes": ["Our DFT code projects the states on free atoms' orbitals, made orthogonal by Löwdin's method, and our own script averages over energy, so counts and shares are approximate.", "A shell's centre is the mean energy of the middle 80% of its filled states, over all its element's atoms, and its marks are the means around their 10% and 90% points. Its count includes its share of the bonds, so a formally empty shell has one too.", "Energies are from the valence-band top, and states are counted down to −12 eV, or −17 for Cl 3p. A shell may have gaps between its marks, so its centre is a mean and needn't be a level. Weight in a distant band can pull a mark far out, and the centre too.", "The shares of the highest filled and the lowest empty state are means over any states that are degenerate with them. Those within 0.3 eV can differ, since a flatter band nearby can outweigh that state.", "The rest of the states lies in shells that aren't named, such as most elements' outer s, or in no orbital, as between the atoms. Most metals' empty p shells aren't projected on, so their neighbours' counts and shares take in part of that weight.", "The values leave out spin–orbit coupling.", "The remaining notes are on the crystal's structure and ground state.", "Nearly all the compounds of Fr from which the hull is built are copies of like elements' compounds, so a missing competing phase is likelier than usual.", "r²SCAN binds monovalent Cu in halides too weakly against divalent Cu and the metal, by 0.3 to 0.5 eV for each Cu atom in our tests against measurement. So it makes the real CuCl, CuBr and CuI unstable, and halides with less Cu too stable.", "r²SCAN+rVV10 puts Cu's and Ag's filled d levels too high, so such a compound's gap is typically 1 to 2 eV too narrow, and can close."], "structure": {"cell": {"a": 5.955, "b": 6.958, "c": 6.6, "alpha": 75.85, "beta": 98.19, "gamma": 68.29}, "sites": [["Fr", "1a", 0, 0, 0], ["Cu", "1f", 0.5, 0, 0.5], ["Cl", "2i", 0.181, 0.4273, 0.0974], ["Cl", "2i", 0.3199, 0.7901, 0.616], ["Cl", "2i", 0.3579, 0.1971, 0.6997]], "relaxed_in": "r²SCAN+rVV10", "starting_structure": "a guess, made by putting other elements into another crystal's structure, with its cell estimated from like compounds, by learned potentials and a fit to DFT's volumes"}, "values": {"filled_shells": {"Cu 3d": {"electrons_per_atom": 9.2, "centre_eV": -3.06, "lower_mark_eV": -4.4, "upper_mark_eV": -1.3}, "Cl 3p": {"electrons_per_atom": 5.3, "centre_eV": -2.02, "lower_mark_eV": -4.8, "upper_mark_eV": -0.5}}, "shares_within_0.3_eV_of_the_valence_band_top_percent": {"Cl 3p": 99, "the rest": 1}, "shares_within_0.3_eV_of_the_conduction_band_bottom_percent": {"Cl 3p": 69, "Cu 3d": 29, "the rest": 2}, "shares_of_the_highest_filled_state_percent": {"Cl 3p": 98, "the rest": 1}, "shares_of_the_lowest_empty_state_percent": {"Cl 3p": 68, "Cu 3d": 29, "the rest": 3}}, "ground_state": {"method": "r²SCAN+rVV10", "program": "our DFT code", "energy_above_hull_meV_per_atom": 57, "magnetic_order": "none"}, "run_times": {"this_property": ["Our DFT code, r²SCAN+rVV10 single point with density of states (8 atoms, 150 k-points, 891-point k-mesh for the density of states): 74 s on 16 vCPUs (Intel Xeon)."]}}